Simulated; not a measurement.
{"formula": "Ba3O", "space_group": "Cmme", "property": "orbital make-up of the electronic states", "method": {"name": "r²SCAN+rVV10, with Löwdin's projections of the states", "program": "our DFT code", "known_error": "In our tests on 61 crystals, our DFT code and VASP agreed within 0.05 eV on a centre and 1 point on a share nine times in ten, but another choice of orbitals often changes a share by 10 to 60% of itself, and typically moves a centre by 0.1 eV, or by 0.3 for an early metal's d and 0.7 for a metal's p."}, "notes": ["Our DFT code projects the states on free atoms' orbitals, made orthogonal by Löwdin's method, and our own script averages over energy, so counts and shares are approximate.", "A shell's centre is the mean energy of the middle 80% of its filled states, over all its element's atoms, and its marks are the means around their 10% and 90% points. Its count includes its share of the bonds, so a formally empty shell has one too.", "What a shell has below the lowest energy that is counted, as in the 2s bands of N, O and F, is left out, so its count can be short.", "Energies are from the Fermi level, and states are counted down to −12 eV, or −17 for Ba 5p. A shell may have gaps between its marks, so its centre is a mean and needn't be a level. Weight in a distant band can pull a mark far out, and the centre too.", "Densities of states are of both spins, and are converged to about 5%, except beside narrow peaks and in dips. Those at the Fermi level are averaged over about 0.1 eV, so beside a steep edge they take in its tail.", "The rest of the states lies in shells that aren't named, such as most elements' outer s, or in no orbital, as between the atoms. Most metals' empty p shells aren't projected on, so their neighbours' counts and shares take in part of that weight.", "The empty d shell of Ba is projected on for the shares, and not for the counts.", "The d shell of Ba is wide enough to take in part of the neighbours' states, so its weight at the Fermi level can be too high.", "These states are calculated without spin–orbit coupling, which would split Ba 5p.", "The remaining notes are on the crystal's structure and ground state.", "r²SCAN+rVV10 can give a metal moments that are too large, or that the real one lacks, and can choose the wrong order."], "structure": {"cell": {"a": 6.363, "b": 20.355, "c": 6.657}, "sites": [["Ba", "4g", 0, 0.25, 0.2515], ["Ba", "8m", 0, 0.067, 0.7995], ["O", "4a", 0.25, 0, 0]], "relaxed_in": "r²SCAN+rVV10", "starting_structure": "a calculated one, made by putting other elements into a structure from the Materials Project or the Crystallography Open Database and relaxing it with the learned potential PET-OMat"}, "values": {"filled_shells": {"Ba 5p": {"electrons_per_atom": 5.9, "centre_eV": -14.4, "lower_mark_eV": -15.3, "upper_mark_eV": -13.5}, "O 2p": {"electrons_per_atom": 5.2, "centre_eV": -3.76, "lower_mark_eV": -3.9, "upper_mark_eV": -3.6}}, "states_at_the_fermi_level_per_eV_per_atom": 0.83, "mean_states_per_eV_per_atom_in_ranges_from_the_fermi_level": {"−1.5 to 0 eV": 0.55, "−0.3 to 0 eV": 0.47, "0 to 0.3 eV": 1.14, "0 to 1.5 eV": 1.36}, "shares_at_the_fermi_level_percent": {"Ba 5d": 71, "O 2p": 1, "the rest": 28}, "states_at_the_fermi_level_per_eV_per_atom_of_its_element": {"Ba 5d": 0.79, "O 2p": 0.039}}, "ground_state": {"method": "r²SCAN+rVV10", "program": "our DFT code", "energy_above_hull_meV_per_atom": 37, "magnetic_order": "ferromagnetic"}, "notes_on_the_results": {"notes": ["Within 1.5 eV of the Fermi level the density of states, per eV and atom and averaged over about 0.1 eV, is highest (1.63) at +0.45 eV. Within 1.5 eV of the Fermi level it is lowest (0.29) at the lower end of that range."]}, "run_times": {"this_property": ["Our DFT code, r²SCAN+rVV10 single point with density of states, 4 runs (8 atoms, 1,210-point k-mesh for the density of states, spin-polarised): from 2.0 min (6×6×6 k-mesh) to 3.3 min (648 k-points) on 16 vCPUs (AMD EPYC), summing to 10 min.", "Of these, the runs added for the analysis of the shells (methods run: r²SCAN+rVV10) used 79 vCPU-minutes.", "Of these, the runs added for the analysis of the Fermi level (methods run: r²SCAN+rVV10) used 85 vCPU-minutes.", "A calculation may also rest on runs that weren't added for it."]}}